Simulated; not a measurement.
{"material": "amorphous SiO₂/largely crystalline HfO₂ with an oxide layer of Be, at 10.9×10¹⁴ cations/cm²", "family": "thinner and thicker dipole layers between amorphous silica and largely crystalline hafnia", "design": {"dopant": "Be", "codopant": null, "share": 50, "cations": 12}, "added_cations_1e14_per_cm2": {"Be": 10.88}, "method": "Learned potentials made this structure. NEP89 quenched the two films, and PET-MAD relaxed them, and then, with every mass set to 25 u, melted the middle of the stack at 5000 K, held it at 3200 K for 4.5 ps, cooled it to 1400 K in 9 ps and then to 100 K, and relaxed it. r²SCAN at 500 eV (PAW, Γ point, dipole correction) then relaxed it for up to 12 steps, towards 0.12 eV/Å. Atoms tagged 0 stayed where the potentials put them, and those tagged 2 moved as one body. The undoped stacks' and crystalline oxides' values were calculated beforehand in the DFT code, with the same PAW files. A threshold shift is the vacuum step of a blank, which is the same stack with a layer of HfO₂, less this stack's. The blank's layer has as many cations as this one. What HSE06 adds to the blank is taken from a blank with eight. No cell was tested for whether bonds still join the silica to the hafnia.", "check_against_measurements": "At this dose the method failed its check. With La, Al and Y, mean shifts from the blank were 0.37 V off, where predicting no shift gives 0.29, though the three came out in the measured order. From the stack with no layer, which wasn't the check's zero, they were 0.20 V off. The measured values were interpolated or scaled from other doses, and the other elements and quantities are unchecked at this one. No measured shift was compared for Be.", "limits": "There is no silicon channel, gate metal or fixed charge, and the layer was put at the interface by hand. The potentials have no explicit long-range electrostatics. PET-MAD's energies favour large dipoles more than r²SCAN's do, so it probably exaggerates differences between layers. The slab's free faces can set its gap. The melt's height is fixed by an assumed volume for each oxide, which the added thickness mostly repeats.", "note": "This is one small glass. Its step scatters from glass to glass by 0.6 to 1.2 V, depending on the layer, so only the mean of many is a prediction. A state's shares are as the DFT code divides it among the atoms, and another division would give other shares.", "zero_of_the_shifts": "The blank only adds HfO₂ to HfO₂, which should shift nothing, yet its vacuum step lies 0.41 ± 0.05 V from that of the stack with no layer, for an unknown cause. So the zero of these shifts is unsure by about that much, and those from the blank were mostly more negative than the measured ones. This layer's mean shift is negative from the blank and positive from the stack with no layer, so the calculation doesn't show which way it moves a threshold.", "threshold_shift_of_all_cells_V": {"mean": -0.054, "standard_error": 0.084, "cells": 128, "mean_from_the_stack_with_no_layer": 0.356}, "r2SCAN": {"vacuum_step_hafnia_less_silica_eV": -3.263, "slab_gap_eV": 2.838, "highest_filled_state_shares": {"O": 0.94, "Si": 0.03, "Hf": 0.0, "Be": 0.02}, "lowest_empty_state_shares": {"O": 0.4, "Si": 0.0, "Hf": 0.6, "Be": 0.0}, "threshold_shift_V": 1.486, "largest_force_left_eV_per_angstrom": 0.077, "dopants": {"Be": {"effective_coordination_number": 3.03, "oxygen_bond_angstrom": 1.571, "share_of_its_oxygens_on_Si": 0.5, "share_of_its_oxygens_on_Hf": 0.5}}, "Si_O_Si_bridges": 39, "oxygens_on_one_Si": 18, "O_O_bonds": 0}, "structure_from_the_learned_potentials": {"cell_angstrom": [10.5, 10.5, 28.0], "elements": "O Si O Si O O O O O O Si O Si O O O O Si O Si O O O Si O O Si O O O O Si Si Si O O Si O Si O O O O O O O Si Si Si O Si O Si Si O Si O O O O Si O Si Si O O O O O O Si O O Hf O O O O O O O Hf O O Hf O O Hf Hf Hf Hf O O O O O Hf O O O O O Hf O Hf Hf Hf O Hf O Hf Hf O O O Hf O Hf Hf O O O O Hf O O O O O O Hf O O Hf O O Hf O O Hf Hf O O O Be O Be O Be O O O Be Be Be O O Be O Be O Be Be O Be Be O O", "tags": "100011000101101101011011100110011111000111001110001001111000010000000100112112122211122211122211212112212121122112112112212212222112221121122211111111111111111111111111", "positions_angstrom": [[1.19, 3.542, 9.999], [8.499, 0.38, 6.434], [6.005, 5.307, 8.026], [9.253, 5.872, 6.968], [5.617, 2.281, 11.575], [7.094, 3.538, 9.733], [2.183, 1.842, 8.214], [8.112, 10.235, 7.877], [0.698, 2.908, 6.294], [6.328, 8.945, 9.304], [9.8, 2.844, 7.141], [10.424, 5.942, 10.375], [0.96, 2.019, 9.353], [5.594, 0.103, 7.407], [1.086, 4.452, 12.361], [2.954, 6.505, 14.601], [1.512, 9.627, 7.883], [6.531, 7.98, 10.593], [10.091, 1.973, 8.478], [9.417, 7.152, 9.825], [4.577, 4.082, 9.978], [7.318, 10.379, 5.422], [6.814, 0.921, 9.811], [3.512, 7.245, 10.928], [6.702, 8.909, 11.921], [7.854, 5.862, 6.136], [1.434, 7.113, 6.119], [9.034, 10.199, 11.875], [2.915, 8.3, 9.826], [1.994, 0.681, 5.854], [9.397, 4.352, 7.507], [10.487, 9.909, 11.112], [7.683, 9.901, 12.777], [1.191, 4.982, 10.821], [1.19, 9.482, 12.056], [6.724, 2.194, 15.528], [5.011, 2.874, 6.219], [5.503, 6.865, 5.918], [4.252, 7.87, 5.926], [7.91, 7.104, 10.49], [0.63, 0.79, 10.377], [3.828, 0.204, 12.447], [9.069, 6.907, 8.232], [4.816, 9.271, 5.21], [10.1, 8.62, 10.104], [0.486, 0.675, 16.187], [6.478, 7.284, 15.523], [2.5, 8.381, 8.275], [2.096, 2.129, 6.61], [8.59, 2.023, 6.411], [1.624, 9.953, 15.864], [5.71, 4.23, 5.638], [5.738, 3.947, 8.902], [1.024, 3.948, 13.884], [5.818, 6.384, 16.703], [7.075, 2.258, 10.722], [8.362, 2.246, 11.658], [1.685, 7.072, 7.739], [0.053, 6.23, 6.001], [9.991, 10.393, 6.128], [1.025, 9.971, 6.353], [5.139, 7.091, 10.73], [6.66, 10.376, 8.589], [6.28, 5.552, 6.425], [3.852, 8.416, 7.393], [5.303, 1.534, 5.337], [3.381, 3.003, 6.184], [5.571, 2.79, 7.763], [1.128, 8.597, 5.524], [8.665, 4.309, 13.243], [5.718, 0.02, 5.784], [2.946, 6.941, 5.434], [2.674, 2.172, 17.033], [6.366, 9.276, 18.345], [6.39, 9.093, 20.97], [5.01, 7.765, 18.729], [4.622, 10.219, 19.186], [6.388, 3.846, 20.971], [9.638, 3.253, 16.309], [8.14, 3.52, 22.782], [8.14, 8.771, 22.783], [4.638, 4.96, 21.265], [0.292, 5.207, 14.722], [1.099, 0.273, 19.088], [9.704, 0.292, 18.142], [9.889, 9.094, 20.966], [1.146, 1.078, 22.73], [8.138, 10.209, 21.256], [2.988, 0.75, 18.504], [3.189, 3.879, 18.016], [4.488, 5.032, 14.511], [9.892, 1.12, 20.775], [4.64, 1.078, 22.729], [2.886, 3.847, 20.972], [0.035, 2.606, 13.963], [4.381, 2.523, 18.957], [4.64, 10.208, 21.257], [6.239, 0.828, 17.625], [1.137, 3.518, 22.79], [1.022, 8.42, 15.725], [8.19, 9.351, 14.172], [6.389, 6.37, 20.78], [2.888, 7.624, 22.361], [8.353, 5.148, 19.127], [2.888, 2.371, 22.357], [9.778, 3.916, 18.217], [9.889, 2.374, 22.358], [2.448, 3.653, 14.627], [9.746, 7.231, 18.716], [1.134, 8.771, 22.784], [1.139, 4.958, 21.264], [3.128, 7.074, 18.853], [8.005, 10.2, 19.199], [2.891, 1.124, 20.769], [8.615, 2.285, 18.638], [1.328, 6.521, 15.867], [4.635, 3.518, 22.785], [6.379, 5.97, 18.536], [8.5, 4.805, 15.017], [9.892, 3.843, 20.971], [8.132, 1.081, 22.727], [1.241, 7.524, 19.013], [1.145, 6.33, 22.733], [1.138, 10.21, 21.256], [7.63, 7.596, 18.596], [2.894, 6.374, 20.777], [2.887, 9.098, 20.975], [9.888, 6.37, 20.78], [8.141, 6.33, 22.735], [4.375, 3.78, 16.216], [6.459, 2.269, 18.911], [6.387, 1.12, 20.771], [4.64, 8.768, 22.783], [6.39, 7.622, 22.362], [1.214, 4.01, 18.842], [4.434, 5.253, 19.133], [9.889, 7.626, 22.359], [4.343, 1.635, 14.638], [9.834, 8.914, 17.785], [6.387, 2.373, 22.355], [8.141, 4.96, 21.262], [4.639, 6.327, 22.739], [6.662, 8.802, 16.241], [10.164, 5.881, 17.269], [7.237, 1.176, 16.491], [8.438, 0.275, 16.455], [7.979, 9.558, 15.612], [2.556, 5.918, 10.794], [4.792, 3.687, 11.432], [6.515, 3.917, 17.746], [5.337, 7.155, 14.322], [4.509, 4.447, 12.736], [3.499, 0.594, 13.901], [6.05, 3.551, 16.186], [3.416, 2.595, 15.559], [6.477, 0.568, 13.213], [7.96, 6.727, 15.17], [9.096, 2.968, 12.736], [2.408, 10.243, 14.493], [5.894, 1.51, 14.438], [6.462, 4.561, 15.013], [5.198, 0.891, 12.231], [2.661, 9.562, 12.375], [3.378, 8.018, 12.399], [3.859, 7.507, 13.787], [10.375, 2.023, 15.476], [2.713, 9.852, 17.1], [2.67, 5.882, 17.292]]}, "structure_after_r2SCAN": {"cell_angstrom": [10.5, 10.5, 28.0], "elements": "O Si O Si O O O O O O Si O Si O O O O Si O Si O O O Si O O Si O O O O Si Si Si O O Si O Si O O O O O O O Si Si Si O Si O Si Si O Si O O O O Si O Si Si O O O O O O Si O O Hf O O O O O O O Hf O O Hf O O Hf Hf Hf Hf O O O O O Hf O O O O O Hf O Hf Hf Hf O Hf O Hf Hf O O O Hf O Hf Hf O O O O Hf O O O O O O Hf O O Hf O O Hf O O Hf Hf O O O Be O Be O Be O O O Be Be Be O O Be O Be O Be Be O Be Be O O", "tags": "100011000101101101011011100110011111000111001110001001111000010000000100112112122211122211122211212112212121122112112112212212222112221121122211111111111111111111111111", "positions_angstrom": [[1.187, 3.534, 9.938], [8.499, 0.38, 6.434], [6.005, 5.307, 8.026], [9.253, 5.872, 6.968], [5.601, 2.277, 11.562], [7.087, 3.532, 9.739], [2.183, 1.842, 8.214], [8.112, 10.235, 7.877], [0.698, 2.908, 6.294], [6.347, 8.907, 9.236], [9.8, 2.844, 7.141], [10.426, 5.934, 10.349], [0.964, 2.004, 9.33], [5.594, 0.103, 7.407], [1.129, 4.438, 12.265], [2.937, 6.457, 14.498], [1.512, 9.627, 7.883], [6.529, 7.916, 10.498], [10.091, 1.973, 8.478], [9.421, 7.135, 9.803], [4.553, 4.067, 9.947], [7.318, 10.379, 5.422], [6.753, 0.889, 9.838], [3.533, 7.192, 10.831], [6.652, 8.847, 11.821], [7.854, 5.862, 6.136], [1.434, 7.113, 6.119], [9.018, 10.152, 11.779], [2.924, 8.322, 9.82], [1.994, 0.681, 5.854], [9.397, 4.352, 7.507], [10.482, 9.88, 11.038], [7.662, 9.819, 12.642], [1.2, 4.973, 10.726], [1.172, 9.422, 11.983], [6.704, 2.079, 15.331], [5.011, 2.874, 6.219], [5.503, 6.865, 5.918], [4.252, 7.87, 5.926], [7.919, 7.06, 10.474], [0.638, 0.779, 10.361], [3.815, 0.13, 12.231], [9.069, 6.907, 8.232], [4.816, 9.271, 5.21], [10.101, 8.602, 10.035], [0.432, 0.56, 15.987], [6.46, 7.174, 15.331], [2.5, 8.381, 8.275], [2.096, 2.129, 6.61], [8.59, 2.023, 6.411], [1.572, 9.851, 15.622], [5.71, 4.23, 5.638], [5.738, 3.947, 8.902], [1.012, 3.866, 13.741], [5.746, 6.257, 16.479], [7.06, 2.242, 10.707], [8.362, 2.169, 11.61], [1.685, 7.072, 7.739], [0.053, 6.23, 6.001], [9.991, 10.393, 6.128], [1.025, 9.971, 6.353], [5.145, 7.018, 10.614], [6.66, 10.376, 8.589], [6.28, 5.552, 6.425], [3.852, 8.416, 7.393], [5.303, 1.534, 5.337], [3.381, 3.003, 6.184], [5.571, 2.79, 7.763], [1.128, 8.597, 5.524], [8.674, 4.279, 13.06], [5.718, 0.02, 5.784], [2.946, 6.941, 5.434], [2.622, 2.018, 16.813], [6.302, 9.096, 18.122], [6.321, 8.85, 20.718], [4.946, 7.586, 18.529], [4.552, 10.033, 18.946], [6.318, 3.603, 20.719], [9.596, 3.117, 16.104], [8.071, 3.277, 22.53], [8.071, 8.528, 22.531], [4.569, 4.718, 21.013], [0.266, 5.104, 14.584], [1.048, 0.077, 18.851], [9.649, 0.144, 17.915], [9.82, 8.851, 20.714], [1.077, 0.835, 22.478], [8.069, 9.966, 21.005], [2.931, 0.575, 18.26], [3.132, 3.718, 17.78], [4.481, 4.976, 14.414], [9.823, 0.877, 20.524], [4.571, 0.835, 22.477], [2.817, 3.604, 20.72], [0.002, 2.53, 13.77], [4.318, 2.346, 18.741], [4.571, 9.965, 21.006], [6.18, 0.657, 17.388], [1.068, 3.275, 22.538], [0.938, 8.34, 15.465], [8.157, 9.2, 14.012], [6.32, 6.127, 20.528], [2.819, 7.381, 22.109], [8.264, 4.947, 18.906], [2.819, 2.128, 22.105], [9.712, 3.768, 17.999], [9.82, 2.131, 22.106], [2.403, 3.556, 14.52], [9.68, 7.092, 18.494], [1.065, 8.528, 22.532], [1.07, 4.716, 21.012], [3.066, 6.906, 18.633], [7.943, 10.008, 18.964], [2.822, 0.881, 20.517], [8.563, 2.103, 18.407], [1.284, 6.449, 15.664], [4.566, 3.275, 22.533], [6.314, 5.783, 18.299], [8.483, 4.711, 14.836], [9.823, 3.6, 20.719], [8.063, 0.838, 22.475], [1.181, 7.39, 18.787], [1.076, 6.088, 22.481], [1.069, 9.967, 21.004], [7.563, 7.41, 18.387], [2.824, 6.131, 20.525], [2.818, 8.856, 20.723], [9.819, 6.127, 20.528], [8.072, 6.087, 22.483], [4.361, 3.642, 16.046], [6.383, 2.086, 18.682], [6.318, 0.878, 20.519], [4.571, 8.525, 22.531], [6.321, 7.379, 22.11], [1.14, 3.874, 18.663], [4.378, 5.057, 18.897], [9.82, 7.383, 22.107], [4.321, 1.565, 14.413], [9.746, 8.758, 17.538], [6.318, 2.13, 22.103], [8.072, 4.717, 21.01], [4.57, 6.084, 22.487], [6.635, 8.672, 16.069], [10.087, 5.736, 17.081], [7.19, 1.033, 16.269], [8.405, 0.161, 16.236], [7.973, 9.414, 15.443], [2.567, 5.889, 10.677], [4.763, 3.647, 11.376], [6.47, 3.743, 17.535], [5.33, 7.072, 14.137], [4.446, 4.434, 12.645], [3.466, 0.536, 13.672], [6.038, 3.411, 15.978], [3.395, 2.489, 15.338], [6.464, 0.48, 13.063], [7.952, 6.624, 15.043], [9.146, 2.913, 12.621], [2.376, 10.218, 14.298], [5.875, 1.434, 14.219], [6.453, 4.451, 14.838], [5.194, 0.808, 12.049], [2.663, 9.478, 12.181], [3.378, 7.953, 12.3], [3.852, 7.423, 13.656], [10.325, 1.903, 15.272], [2.661, 9.691, 16.859], [2.59, 5.716, 17.09]]}, "run_times": ["melt and quench of 2 cells with the learned potential PET-MAD, 64 runs (168 atoms): 2,757 to 4,748 s each on 4 vCPUs (AMD EPYC, Intel Xeon).", "r²SCAN relaxation, 128 runs (168 atoms): 110 to 756 s each on 16 vCPUs (AMD EPYC, Intel Xeon).", "HSE06 single point, 4 runs (168 atoms): 396 to 638 s each on 16 vCPUs (AMD EPYC, Intel Xeon)."]}